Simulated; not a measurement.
{"material": "amorphous SiO₂/largely crystalline HfO₂ with an oxide layer of 75% Sc and 25% Mo", "family": "dipole layers between amorphous silica and largely crystalline hafnia", "design": {"dopant": "Sc", "codopant": "Mo", "share": 25}, "added_cations_1e14_per_cm2": {"Mo": 1.81, "Sc": 5.44}, "method": "Learned potentials made this structure. NEP89 quenched the two films, and PET-MAD relaxed them, and then, with every mass set to 25 u, melted the middle of the stack at 5000 K, held it at 3200 K for 4.5 ps, cooled it to 1400 K in 9 ps and then to 100 K, and relaxed it. r²SCAN at 500 eV (PAW, Γ point, dipole correction) then relaxed it for up to 12 steps, towards 0.12 eV/Å. Atoms tagged 0 stayed where the potentials put them, and those tagged 2 moved as one body. The undoped stacks' and crystalline oxides' values were calculated beforehand in the DFT code, with the same PAW files. A threshold shift is the vacuum step of a blank, which is the same stack with a layer of HfO₂, less this stack's.", "check_against_measurements": "This method missed its check: for six elements, differences between mean shifts were 0.32 V off, where 0.25 was allowed and predicting no change gives 0.44. That supports a large change's direction, and not its size. The other quantities are unchecked. No measured shift was compared for Mo. Measured with Sc alone, in other stacks: −0.05 V for a whole film of its oxide, with fixed charge taken out (Adachi et al., ECS Transactions 11(4), 157, 2007).", "limits": "There is no silicon channel, gate metal or fixed charge, and the layer was put at the interface by hand. The potentials have no explicit long-range electrostatics. PET-MAD's energies favour large dipoles more than r²SCAN's do, so it probably exaggerates differences between layers. The slab's free faces can set its gap. The melt's height is fixed by an assumed volume for each oxide, which the added thickness mostly repeats.", "note": "This is one small glass. Its step scatters from glass to glass by 0.6 to 1.2 V, depending on the layer, so only the mean of many is a prediction. A state's shares are as the DFT code divides it among the atoms, and another division would give other shares.", "zero_of_the_shifts": "The blank only adds HfO₂ to HfO₂, which should shift nothing, yet its vacuum step lies 0.26 ± 0.05 V from that of the stack with no layer, for an unknown cause. So the zero of these shifts is unsure by about that much, and those from the blank were mostly more negative than the measured ones. This layer's mean shift is negative from the blank and positive from the stack with no layer, so the calculation doesn't show which way it moves a threshold.", "threshold_shift_of_all_cells_V": {"mean": -0.052, "standard_error": 0.078, "cells": 125, "mean_from_the_stack_with_no_layer": 0.204}, "r2SCAN": {"vacuum_step_hafnia_less_silica_eV": -2.371, "slab_gap_eV": 2.028, "highest_filled_state_shares": {"O": 0.95, "Si": 0.02, "Hf": 0.0, "Sc": 0.03, "Mo": 0.0}, "lowest_empty_state_shares": {"O": 0.39, "Si": 0.01, "Hf": 0.02, "Sc": 0.01, "Mo": 0.57}, "threshold_shift_V": 0.827, "largest_force_left_eV_per_angstrom": 0.087, "dopants": {"Mo": {"effective_coordination_number": 4.12, "oxygen_bond_angstrom": 1.789, "share_of_its_oxygens_on_Si": 0.11, "share_of_its_oxygens_on_Hf": 0.67}, "Sc": {"effective_coordination_number": 5.15, "oxygen_bond_angstrom": 2.075, "share_of_its_oxygens_on_Si": 0.35, "share_of_its_oxygens_on_Hf": 0.54}}, "Si_O_Si_bridges": 42, "oxygens_on_one_Si": 12, "O_O_bonds": 0}, "structure_from_the_learned_potentials": {"cell_angstrom": [10.5, 10.5, 29.0], "elements": "O Si Si Si O O O Si O O O O O O O Si O O Si Si O O Si O O Si O O Si O Si O Si O Si O O O Si O O O O O Si Si O O O Si O O O O Si O O Si O O O O O Si O Si O Si Si Si O O O O O Hf O Hf O O Hf Hf Hf Hf Hf O O O Hf O O O O Hf O Hf O O O O O O O O O O O O O Hf O Hf Hf O Hf Hf O O O O Hf Hf O O O Hf O O Hf O Hf Hf Hf O O O Hf O O O O Hf O O O Sc O Sc O O O O O Mo O Sc Mo O O O O O Sc Sc Sc O O", "tags": "11101010011010101100010010001110100001111110111101101010100001010011101011112111111121212122222122121222122212212221111121112221112222112212212111111111111111111111111", "positions_angstrom": [[2.273, 9.844, 11.907], [5.854, 9.974, 9.894], [1.782, 8.303, 11.555], [6.634, 8.382, 7.343], [5.929, 1.436, 16.018], [3.826, 2.789, 8.658], [7.324, 0.847, 13.745], [9.465, 2.589, 8.111], [0.504, 2.255, 7.647], [9.915, 3.426, 14.171], [8.809, 7.792, 10.443], [0.215, 10.23, 7.604], [6.676, 10.144, 11.324], [9.564, 5.928, 5.923], [9.137, 0.468, 11.746], [0.152, 10.073, 5.969], [1.189, 4.78, 12.829], [5.777, 1.024, 9.392], [8.408, 1.641, 5.674], [4.251, 2.934, 7.118], [5.741, 6.997, 7.345], [6.648, 4.283, 14.465], [5.97, 5.375, 7.266], [7.142, 5.053, 6.202], [7.09, 5.289, 11.344], [5.689, 0.572, 5.936], [8.088, 7.968, 6.8], [10.138, 7.206, 8.234], [2.944, 0.142, 10.618], [3.09, 7.455, 11.288], [5.975, 4.778, 10.27], [8.391, 1.663, 7.309], [4.731, 2.163, 9.892], [6.766, 9.087, 8.785], [2.854, 0.858, 5.982], [1.548, 0.157, 5.31], [4.211, 0.313, 5.266], [1.6, 0.626, 9.778], [10.216, 7.36, 9.827], [6.458, 2.698, 18.215], [5.593, 3.265, 10.656], [1.391, 5.144, 19.172], [0.911, 7.482, 12.675], [4.683, 4.481, 6.819], [7.784, 10.438, 12.459], [4.498, 6.767, 11.618], [4.435, 6.115, 13.102], [9.309, 2.151, 9.631], [3.076, 2.492, 6.057], [0.649, 3.28, 13.095], [0.897, 8.429, 10.203], [6.43, 4.784, 8.702], [0.217, 5.979, 10.61], [9.149, 4.119, 7.714], [7.599, 8.351, 14.626], [2.651, 0.53, 7.592], [4.197, 9.699, 10.036], [9.586, 7.378, 6.7], [9.504, 0.503, 5.275], [8.792, 3.213, 5.275], [6.974, 1.133, 5.085], [3.694, 1.532, 10.989], [6.045, 9.573, 6.43], [7.016, 0.482, 15.322], [5.433, 1.809, 6.973], [8.686, 4.574, 6.22], [0.221, 2.603, 11.714], [9.291, 2.007, 11.222], [0.267, 6.027, 12.246], [1.196, 0.878, 8.226], [8.1, 2.799, 11.891], [10.424, 8.464, 5.803], [8.95, 5.403, 19.138], [1.493, 10.374, 19.945], [8.701, 8.099, 15.82], [10.01, 9.526, 16.568], [10.145, 1.32, 22.099], [3.114, 3.942, 19.834], [8.75, 2.525, 20.066], [9.866, 8.023, 18.125], [5.133, 1.223, 18.682], [8.349, 6.448, 17.59], [10.236, 9.229, 19.853], [6.527, 9.103, 19.8], [6.645, 5.099, 23.488], [2.932, 2.902, 18.022], [4.896, 9.051, 23.852], [7.06, 0.329, 18.87], [4.896, 7.683, 22.382], [6.985, 7.613, 18.471], [3.141, 3.849, 21.902], [6.645, 6.567, 22.093], [10.148, 3.848, 21.905], [10.144, 5.098, 23.491], [3.143, 1.32, 22.097], [10.165, 4.002, 19.789], [4.892, 3.802, 23.853], [1.398, 9.048, 23.854], [4.893, 7.781, 20.23], [10.144, 6.568, 22.098], [6.59, 5.609, 16.982], [1.397, 3.801, 23.865], [1.394, 0.99, 23.915], [8.395, 0.994, 23.913], [10.388, 2.871, 18.028], [8.391, 6.246, 23.912], [6.652, 3.846, 21.905], [4.896, 0.992, 23.907], [4.553, 2.569, 20.127], [4.895, 2.433, 22.381], [6.652, 9.096, 21.899], [10.147, 3.82, 16.171], [1.394, 7.682, 22.379], [1.394, 6.244, 23.912], [8.396, 7.685, 22.38], [1.193, 6.963, 18.125], [2.281, 5.962, 16.63], [3.058, 7.764, 18.339], [7.008, 6.981, 14.084], [1.192, 7.811, 20.088], [10.145, 10.345, 23.485], [3.313, 9.313, 19.753], [9.926, 0.166, 18.356], [8.177, 8.987, 13.197], [3.147, 6.568, 22.098], [6.647, 10.348, 23.484], [10.147, 9.097, 21.898], [5.032, 9.165, 18.068], [5.116, 6.943, 18.02], [8.421, 8.494, 20.341], [1.394, 2.435, 22.388], [8.397, 2.437, 22.386], [3.144, 10.344, 23.484], [8.4, 3.802, 23.863], [3.227, 0.32, 18.126], [1.367, 8.735, 16.733], [3.144, 5.097, 23.489], [6.648, 1.319, 22.094], [4.9, 10.47, 20.265], [4.897, 6.245, 23.915], [8.398, 9.051, 23.855], [8.318, 1.807, 18.219], [3.144, 9.096, 21.897], [4.586, 7.339, 16.141], [8.423, 0.45, 16.221], [7.952, 4.332, 13.0], [6.52, 9.412, 15.235], [1.422, 1.325, 18.56], [1.678, 3.565, 15.883], [5.77, 7.746, 11.466], [0.244, 9.939, 14.413], [1.445, 2.713, 20.22], [4.633, 5.651, 10.433], [1.552, 0.561, 14.701], [0.98, 1.0, 16.325], [6.403, 3.497, 16.289], [2.989, 4.363, 16.8], [9.257, 5.918, 12.822], [10.111, 5.689, 16.713], [4.404, 4.256, 15.777], [1.685, 2.107, 13.711], [3.087, 10.27, 14.95], [7.623, 7.229, 11.841], [3.521, 9.042, 16.666], [5.411, 5.963, 14.714], [4.064, 5.142, 18.438], [8.349, 3.152, 16.574]]}, "structure_after_r2SCAN": {"cell_angstrom": [10.5, 10.5, 29.0], "elements": "O Si Si Si O O O Si O O O O O O O Si O O Si Si O O Si O O Si O O Si O Si O Si O Si O O O Si O O O O O Si Si O O O Si O O O O Si O O Si O O O O O Si O Si O Si Si Si O O O O O Hf O Hf O O Hf Hf Hf Hf Hf O O O Hf O O O O Hf O Hf O O O O O O O O O O O O O Hf O Hf Hf O Hf Hf O O O O Hf Hf O O O Hf O O Hf O Hf Hf Hf O O O Hf O O O O Hf O O O Sc O Sc O O O O O Mo O Sc Mo O O O O O Sc Sc Sc O O", "tags": "11101010011010101100010010001110100001111110111101101010100001010011101011112111111121212122222122121222122212212221111121112221112222112212212111111111111111111111111", "positions_angstrom": [[2.262, 9.853, 11.907], [5.833, 9.978, 9.864], [1.719, 8.332, 11.522], [6.634, 8.382, 7.343], [5.86, 1.396, 16.027], [3.826, 2.789, 8.658], [7.206, 0.876, 13.692], [9.465, 2.589, 8.111], [0.504, 2.255, 7.647], [9.873, 3.408, 14.052], [8.72, 7.79, 10.394], [0.215, 10.23, 7.604], [6.656, 10.137, 11.292], [9.564, 5.928, 5.923], [9.114, 0.499, 11.774], [0.152, 10.073, 5.969], [1.158, 4.804, 12.792], [5.77, 1.04, 9.398], [8.408, 1.641, 5.674], [4.251, 2.934, 7.118], [5.741, 6.997, 7.345], [6.598, 4.304, 14.359], [5.97, 5.375, 7.266], [7.142, 5.053, 6.202], [7.006, 5.334, 11.329], [5.689, 0.572, 5.936], [8.088, 7.968, 6.8], [10.138, 7.206, 8.234], [2.934, 0.156, 10.607], [2.986, 7.473, 11.108], [5.921, 4.784, 10.243], [8.391, 1.663, 7.309], [4.713, 2.167, 9.897], [6.766, 9.087, 8.785], [2.854, 0.858, 5.982], [1.548, 0.157, 5.31], [4.211, 0.313, 5.266], [1.59, 0.635, 9.781], [10.15, 7.395, 9.817], [6.461, 2.735, 18.109], [5.551, 3.283, 10.672], [1.376, 5.118, 18.926], [0.924, 7.497, 12.687], [4.683, 4.481, 6.819], [7.734, 10.472, 12.428], [4.389, 6.794, 11.48], [4.297, 6.152, 12.967], [9.277, 2.093, 9.604], [3.076, 2.492, 6.057], [0.629, 3.293, 13.002], [0.759, 8.519, 10.239], [6.43, 4.784, 8.702], [0.184, 6.038, 10.61], [9.149, 4.119, 7.714], [7.508, 8.353, 14.544], [2.651, 0.53, 7.592], [4.172, 9.721, 10.004], [9.586, 7.378, 6.7], [9.504, 0.503, 5.275], [8.792, 3.213, 5.275], [6.974, 1.133, 5.085], [3.681, 1.536, 11.001], [6.045, 9.573, 6.43], [6.937, 0.472, 15.259], [5.433, 1.809, 6.973], [8.686, 4.574, 6.22], [0.198, 2.643, 11.618], [9.263, 2.015, 11.187], [0.235, 6.068, 12.241], [1.196, 0.878, 8.226], [8.069, 2.827, 11.82], [10.424, 8.464, 5.803], [8.955, 5.401, 18.946], [1.484, 10.371, 19.757], [8.632, 8.089, 15.705], [9.985, 9.527, 16.388], [10.135, 1.337, 21.903], [3.113, 3.921, 19.64], [8.742, 2.53, 19.903], [9.849, 8.018, 17.944], [5.138, 1.224, 18.453], [8.32, 6.455, 17.412], [10.226, 9.221, 19.656], [6.518, 9.114, 19.601], [6.635, 5.116, 23.292], [2.921, 2.89, 17.838], [4.886, 9.068, 23.656], [7.051, 0.328, 18.669], [4.886, 7.7, 22.186], [6.968, 7.613, 18.293], [3.13, 3.865, 21.706], [6.634, 6.583, 21.897], [10.138, 3.865, 21.709], [10.134, 5.114, 23.294], [3.132, 1.336, 21.9], [10.161, 3.995, 19.601], [4.882, 3.818, 23.656], [1.387, 9.064, 23.658], [4.884, 7.786, 20.039], [10.134, 6.584, 21.901], [6.551, 5.6, 16.84], [1.386, 3.818, 23.668], [1.384, 1.007, 23.718], [8.384, 1.011, 23.717], [10.356, 2.851, 17.856], [8.381, 6.262, 23.715], [6.642, 3.863, 21.708], [4.886, 1.009, 23.71], [4.54, 2.57, 19.934], [4.885, 2.45, 22.185], [6.642, 9.113, 21.703], [10.105, 3.832, 16.025], [1.384, 7.699, 22.183], [1.383, 6.261, 23.716], [8.385, 7.701, 22.184], [1.177, 6.96, 17.923], [2.274, 5.99, 16.427], [3.045, 7.764, 18.156], [6.903, 7.004, 13.974], [1.177, 7.801, 19.901], [10.134, 10.361, 23.289], [3.302, 9.329, 19.552], [9.922, 0.167, 18.178], [8.114, 9.016, 13.154], [3.136, 6.585, 21.901], [6.637, 10.364, 23.288], [10.137, 9.114, 21.702], [5.018, 9.152, 17.886], [5.091, 6.942, 17.853], [8.41, 8.498, 20.15], [1.384, 2.452, 22.192], [8.386, 2.454, 22.19], [3.134, 10.361, 23.288], [8.39, 3.819, 23.667], [3.211, 0.305, 17.926], [1.342, 8.721, 16.569], [3.133, 5.113, 23.292], [6.638, 1.335, 21.898], [4.888, 10.479, 20.049], [4.886, 6.261, 23.718], [8.388, 9.068, 23.659], [8.303, 1.817, 18.054], [3.134, 9.113, 21.701], [4.563, 7.332, 15.976], [8.375, 0.437, 16.091], [7.927, 4.365, 12.921], [6.434, 9.408, 15.164], [1.411, 1.312, 18.36], [1.618, 3.583, 15.74], [5.661, 7.777, 11.361], [0.184, 9.919, 14.281], [1.43, 2.716, 20.036], [4.569, 5.653, 10.334], [1.525, 0.523, 14.52], [0.986, 0.983, 16.149], [6.358, 3.537, 16.179], [2.944, 4.376, 16.632], [9.222, 5.963, 12.805], [10.077, 5.709, 16.508], [4.34, 4.222, 15.59], [1.663, 2.116, 13.602], [3.068, 10.249, 14.767], [7.517, 7.279, 11.782], [3.506, 9.032, 16.471], [5.305, 5.947, 14.55], [4.037, 5.136, 18.248], [8.303, 3.152, 16.413]]}, "run_times": ["melt and quench of 2 cells with the learned potential PET-MAD, 64 runs (167 atoms): 2,486 to 5,265 s each on 4 vCPUs (AMD EPYC, Intel Xeon).", "r²SCAN relaxation, 127 runs (167 atoms): 100 to 968 s each on 16 vCPUs (AMD EPYC, Intel Xeon).", "HSE06 single point, 4 runs (167 atoms): 435 to 449 s each on 16 vCPUs (AMD EPYC)."]}